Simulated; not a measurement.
{"formula": "La2Cu2O5", "space_group": "Cc", "property": "magnetic ordering temperature, exchange couplings and magnons", "method": {"name": "r²SCAN linear response, with a classical Monte Carlo", "program": "The DFT code and UppASD 6.0.2", "known_error": "On insulators it came within a fifth of the measured ordering temperature for 10 of 16 in our first test, but within a quarter for only 3 of 11 in a second, where it gave 0.5 to 5 times the measured one."}, "notes": ["The spins are turned slightly, with all the electrons free to relax, and the energy is mapped on E = −Σ J e·e over pairs of unit vectors, so a positive J favours parallel spins.", "The response is on a k-mesh of 120 points, with 192 empty bands and a smearing of 0.05 eV.", "The response leaves out the U with which the crystal was relaxed.", "The model leaves out anisotropy, which can hold a collinear order against a small gain.", "The Curie–Weiss temperature is much rougher than an ordering temperature, and can have the wrong sign where couplings compete.", "A coupling's neighbours are the number of such pairs that an atom of its first site has, on average.", "On Cu, r²SCAN's magnons are probably too high, as Sr₂CuO₂Cl₂'s are by over half.", "An element's sites are numbered as they come in the structure.", "The remaining notes are on the crystal's structure and ground state.", "In our tests on ten oxides and oxychlorides of divalent Cu, the gap in r²SCAN with a U missed measured ones by 0.4 eV on average, and was from 1.0 too narrow to 0.4 too wide.", "r²SCAN+U can choose the wrong magnetic order, or give one to a crystal that really has none.", "With a U, an order of the d orbitals can distort a crystal far more than it really does."], "caution": "Some of these results are doubtful; see the notes after them.", "values": {"neel_temperature_K": null, "mean_field_temperature_K": null, "curie_weiss_temperature_K": -58, "model_keeps_the_order": false, "magnon_bandwidth_meV": null, "mean_spins_with_what_they_induce_μB": {"Cu1": 0.68, "Cu2": 0.9}, "chief_couplings": [{"pair": "Cu2–Cu2", "distance_Å": 3.5, "neighbours": 2, "spins": "opposed", "J_meV": 2.7}, {"pair": "Cu2–Cu2", "distance_Å": 4.08, "neighbours": 2, "spins": "opposed", "J_meV": 0.9}, {"pair": "Cu2–Cu2", "distance_Å": 5.33, "neighbours": 2, "spins": "parallel", "J_meV": -3.1}, {"pair": "Cu2–Cu2", "distance_Å": 5.35, "neighbours": 2, "spins": "parallel", "J_meV": -1.6}, {"pair": "Cu1–Cu1", "distance_Å": 3.78, "neighbours": 4, "spins": "opposed", "J_meV": -20.0}, {"pair": "Cu1–Cu1", "distance_Å": 5.33, "neighbours": 2, "spins": "parallel", "J_meV": 7.3}, {"pair": "Cu1–Cu1", "distance_Å": 5.35, "neighbours": 2, "spins": "parallel", "J_meV": 7.6}, {"pair": "Cu1–Cu2", "distance_Å": 4.19, "neighbours": 2, "spins": "half opposed", "J_meV": 6.1}]}, "structure": {"cell": {"a": 17.548, "b": 5.352, "c": 5.332, "beta": 107.51}, "sites": [["La", "4a", 0, 0.2456, 0], ["La", "4a", 0.2249, 0.2533, 0.2355], ["Cu", "4a", 0.1126, 0.2503, 0.6165], ["Cu", "4a", 0.3627, 0.2112, 0.8295], ["O", "4a", 0.1074, 0.4655, 0.3268], ["O", "4a", 0.1182, 0.0311, 0.9031], ["O", "4a", 0.2533, 0.2741, 0.7628], ["O", "4a", 0.3628, 0.1749, 0.4472], ["O", "4a", 0.4719, 0.2769, 0.9874]], "relaxed_in": "r²SCAN+U (U = 3 eV on Cu)", "starting_structure": "a calculated one from the Materials Project"}, "ground_state": {"method": "r²SCAN+U", "program": "dft", "energy_above_hull_meV_per_atom": 72, "magnetic_order": "antiferromagnetic"}, "notes_on_the_results": {"notes": ["These values belong to the calculated collinear order, which may well not be the real one, and another order would have others. With no atom moved, an order that alternates from cell to cell lies 2.2 meV per Cu lower than the order that the search found.", "In this calculation it is an insulator, with a gap of 0.25 eV. That is judged on a k-mesh, between whose points so narrow a gap may close.", "All of one atom's couplings add up to: Cu1 +121, Cu2 −11.2 meV. In such a sum each counts as positive where it favours this order. The model fades them out between 7 and 14 Å, and each sum is of the faded ones, though the chief couplings are given whole. In the model, parallel spins lie 39 meV per spin above this order, with the structure held.", "Cooled in UppASD, the model ends in a spiral or canted state, 6.1 meV per spin below this order. That gain is 18.2% of the cooled state's energy. In that state the Cu1–Cu2 pairs at 4.19 Å that are opposed in this order have a mean cosine of +0.49, and the Cu2–Cu2 pairs at 5.33 Å that are parallel in this order have a mean cosine of −0.53.", "In a classical Monte Carlo (UppASD) the cooled state orders at 251 K, against 457 K in mean field. Since that state isn't the collinear order that was calculated, neither of its temperatures is given as a value. Couplings from small turns may not hold so far from the calculated order, so they suggest only that turning some spins would lower it. In one direction its order has next to no stiffness, since its layers or chains are hardly coupled or since couplings cancel, and a lone layer or chain of such spins never quite orders. So the Monte Carlo's figure is only an estimate: the temperature at which the order spreads across the finite sample that was simulated, or across one of its layers. Whether and where the real crystal orders would depend on its anisotropy and on quantum fluctuations, which are left out.", "With the same couplings, quantum spins that all had one S would have mean-field and Curie–Weiss temperatures (S + 1)/S times as large as these classical ones. But the model's moments differ in size, and if the real spins do too, no such factor holds.", "The remaining notes are on the crystal's structure and ground state.", "The crystal's relaxation began in space group Ima2 with 18 atoms in the primitive cell, and didn't keep that symmetry.", "Another structure of this formula, a measured one (COD 2005541) in space group Pbam, lies 54 meV per atom below the crystal.", "The pattern of the opposed spins is in doubt, since the order that was lowest in rougher runs seems to lack a change of structure by which the ground state gained."]}, "run_times": {"this_property": ["r²SCAN single point (18 atoms, 64 k-points, spin-polarised, light settings): 29 s on 16 vCPUs (AMD EPYC).", "r²SCAN single point with exchange couplings (18 atoms, 120 k-points, spin-polarised): 20 min on 16 vCPUs (AMD EPYC).", "UppASD, classical Heisenberg Monte Carlo temperature scan with the model's ground state (4 spins and 372 couplings per cell, supercells of some thousands of spins): 50 s on 16 vCPUs (AMD EPYC).", "Together these used 5.7 vCPU-hours."]}}